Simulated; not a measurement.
{"formula": "Bi3IrO7", "space_group": "P-1", "property": "vacancy", "of": {"defect": "O vacancy", "site": ["O", "2i", 0.4691, 0.3621, 0.175], "charge": 0}, "method": {"name": "r²SCAN supercell, relaxed in a fixed cell", "program": "dft", "known_error": "In 25 pure metals the vacancy's energy was 0.3 eV from the measured one on average and up to 1.1 eV off, and O's in twelve oxides 0.8 eV and up to 1.9; no alloy or metallic compound was checked, and of magnetic compounds only two oxides, whose O vacancies were 0.3 and 0.9 eV too high."}, "notes": ["It is in an antiferromagnetic supercell of 88 atoms that repeats every 8.8 Å.", "In the compound the chemical potential of O is at most its element's, and wherever it is lower, the vacancy costs less by as much.", "An element's sites are numbered in the order in which the structure lists them.", "The values leave out spin–orbit coupling.", "The remaining notes are on the crystal's structure and ground state.", "The ground state's band edges weren't searched for again with spin–orbit coupling, so its gap with that may be too wide. The ground state's two gaps alone don't show whether spin–orbit coupling has inverted the bands.", "Without a U, r²SCAN can turn an insulating oxide or halide with moments into a metal.", "The magnetic orders were compared without spin–orbit coupling, which is strong on Ir, and can change which is lowest.", "r²SCAN can give a metal moments that are too large, or that the real one lacks, and can choose the wrong order."], "values": {"formation_energy_with_its_atom_put_in_its_element_eV": 1.88, "the_same_with_no_atom_moved_eV": 2.93, "element_as": "O₂ molecules", "change_of_net_moment_muB": 0.1}, "structure": {"cell": {"a": 6.477, "b": 7.038, "c": 7.475, "alpha": 74.51, "beta": 89.76, "gamma": 76.76}, "sites": [["Bi", "2i", 0.2409, 0.5589, 0.3595], ["Bi", "2i", 0.2655, 0.5009, 0.873], ["Bi", "2i", 0.4729, 0.0064, 0.2543], ["Ir", "1a", 0, 0, 0], ["Ir", "1b", 0, 0, 0.5], ["O", "2i", 0.0941, 0.923, 0.2691], ["O", "2i", 0.116, 0.7062, 0.6064], ["O", "2i", 0.1256, 0.7059, 0.0434], ["O", "2i", 0.2748, 0.0586, 0.9531], ["O", "2i", 0.2777, 0.0552, 0.5161], ["O", "2i", 0.4691, 0.3621, 0.175], ["O", "2i", 0.4762, 0.3376, 0.652]], "relaxed_in": "r²SCAN", "starting_structure": "a guess, made by putting other elements into another crystal's structure, and relaxing or resizing it with learned potentials"}, "ground_state": {"method": "r²SCAN", "program": "dft", "energy_above_hull_meV_per_atom": 0, "magnetic_order": "antiferromagnetic"}, "notes_on_the_results": {"notes": ["Of the sites that DFT relaxed, the cheapest is O6.", "Relaxing moves the nearest atoms: 4 Bi by up to 0.43 Å outwards. The distances that shorten by 0.4 Å or more, to under 3.6 Å, are 1 Bi–O from 3.18 to 2.64 Å and 1 O–O from 3.96 to 3.38 Å.", "A learned potential (PET-OMat) gave DFT its first guesses, and found no other low minimum by pushing the atoms around this vacancy. From the undistorted crystal, DFT reached the same energy. Also relaxed: O4, 0.52 eV higher (its largest move is O's 0.62 Å); O2 from its first guess, 0.55 eV higher (its largest move is O's 0.30 Å); O7, 0.55 eV higher (its largest move is O's 0.38 Å and its shortest new contact is Bi–O at 2.82 Å); O5, 0.62 eV higher; O2 from the undistorted crystal, 0.73 eV higher; O3 from its first guess, 0.75 eV higher; O3 from the undistorted crystal, 0.91 eV higher; O3 from a pushed guess, 1.23 eV higher. That comparison is only on the relaxation's coarser k-points. A further site was relaxed only with that potential, which puts O1 higher, though it can misrank them."]}, "run_times": {"this_property": ["The learned potential PET-OMat, relaxations of a supercell with a vacancy (87 atoms, 7 defect positions): 2.8 min on 16 vCPUs (AMD EPYC).", "r²SCAN relaxation in a fixed cell, 15 runs (18 k-points, spin-polarised): from 3.5 min (87 atoms, 7 steps) to 7.4 min (87 atoms, 12 steps) on 16 vCPUs, summing to 79 min.", "r²SCAN single point, 8 runs (spin-polarised): from 24 s (44 atoms, 36 k-points) to 2.9 min (87 atoms, 18 k-points) on 16 vCPUs (AMD EPYC), summing to 17 min.", "r²SCAN single point (87 atoms, 128 k-points, spin-polarised): 9.5 min on 32 vCPUs (Intel Xeon).", "Together these used 31 vCPU-hours.", "Its runs, timed or not, include those on the perfect crystal, but not any shared ones behind its element's energy."]}}